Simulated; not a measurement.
{"formula": "Cu4O3", "space_group": "I4_1/amd", "property": "relaxed structure and ground state", "method": {"name": "vdW-DF3-opt2", "program": "VASP 6.6.1", "in_general": "The crystal is relaxed with density functional theory in VASP, a plane-wave PAW code, using vdW-DF3-opt2, a nonlocal van der Waals functional, with spin. DFT starts from a learned potential's guess (PET-MAD or PET-OMat) where that lies near the starting structure, and from the starting structure too where the guess goes far. A few collinear magnetic orders are tried wherever a moment survives, and the relaxation keeps the starting symmetry unless such an order lowers it. All this is at 0 K, for perfectly ordered crystals, without zero-point energy, spin–orbit coupling or a Hubbard U. VASP gives the energies, forces and stresses, and our own optimiser moves the atoms and the cell, with the stress corrected for the finite cutoff.", "caveats": ["The ground state's runs didn't search the filling of the open d or f shell, so a state of lower energy, perhaps with a gap, may have been missed."]}, "structure": {"origin_choice": 2, "cell": {"a": 5.854, "c": 9.851}, "sites": [["Cu", "8c", 0, 0, 0], ["Cu", "8d", 0, 0, 0.5], ["O", "4a", 0, 0.75, 0.125], ["O", "8e", 0, 0.25, 0.1373]], "relaxed_in": "vdW-DF3-opt2", "starting_structure": "a measured one from the Crystallography Open Database", "before_relaxation": {"space_group": "I4_1/amd", "origin_choice": 2, "cell": {"a": 5.837, "c": 9.932}, "sites": [["Cu", "8c", 0, 0, 0], ["Cu", "8d", 0, 0, 0.5], ["O", "4a", 0, 0.75, 0.125], ["O", "8e", 0, 0.25, 0.1327]]}}, "values": {"volume_Å3_per_atom": 12.06, "density_g_per_cm3": 5.95, "formation_energy_eV_per_atom": -0.61, "band_gap_eV": 0.0, "magnetic_order": "antiferromagnetic", "net_spin_moment_μB_per_formula_unit": 0.0, "largest_atomic_spin_moment_μB": 0.39}, "measured": ["Measured at an unlisted temperature: a = 5.837 Å and c = 9.932 Å (O’Keeffe and Bovin, American Mineralogist 63, 180, 1978; COD 9000603). The relaxed volume is 0.2% smaller. In the measured cell, the relaxed fractional coordinates put every atom within 0.05 Å of its measured place."], "notes_on_the_results": {"notes": ["Relaxed Cu₄O₃: space group I4_1/amd, 14 atoms in the primitive cell, 12.06 Å³ per atom, 5.95 g/cm³", "Neighbours: Cu1 has 4 O (2 at 1.91 and 2 at 1.99 Å) and 4 Cu at 2.93 Å [CuO₄ square, angles 83 to 97°]. Cu2 has 2 O at 1.84 Å (180° apart) and 4 Cu at 2.93 Å. O1 has 4 Cu at 1.91 Å. O2 has 4 Cu (2 at 1.84 and 2 at 1.99 Å).", "Formation energy: −0.610 eV per atom, from fcc Cu (space group Fm-3m) and O₂ molecules.", "Magnetism: antiferromagnetic, with no net moment. Spins are opposed in half of the Cu1–Cu1 pairs at 2.93 Å and in 3/4 at 3.22 Å. The moments within atomic spheres, whose radii are about 0.4 of each atom's shortest bond and so grow with it, are Cu1 ±0.39; O2 ±0.12 and 0.00 μB. DFT often gives a metal weak moments that the real one lacks, so these may not be real.", "This is the lowest state found from nine collinear starts. On the structure relaxed from parallel spins, rougher runs with fewer k-points give the states these energies in meV per magnetic atom, by the share of Cu1–Cu1 pairs that are opposed: this order (half at 2.93 Å, 3/4 at 3.21 Å and half at 5.72 Å), −7.0; all at 2.93 Å, half at 3.21 Å and none at 5.72 Å, −3.5; half at 2.93 Å, 1/4 at 3.21 Å and half at 5.72 Å, −3.4; all at 2.93 Å, half at 3.21 Å and all at 5.72 Å, −2.7; parallel (0.3 μB on Cu), 0. With each relaxed and with the full k-points, this state lies 8.7 meV per magnetic atom below parallel spins. The list leaves out further states, from −2.1 up. The atoms that count as magnetic here are half of the Cu.", "This order strains the crystal by up to 0.5% and shifts atoms by up to 0.03 Å, which is averaged out in the structure above.", "Band gap (vdW-DF3-opt2): none, or under 0.05 eV, as the valence and conduction bands touch or nearly do. The density of states at the Fermi level, averaged over about 0.1 eV, is 0.16 per eV per atom."]}, "run_times": {"this_calculation": ["VASP, vdW-DF3-opt2 single point, 9 runs (14 atoms): from 42 s (3×3×3 k-mesh, spin-polarised, light settings) to 40 min (256 k-points, spin-polarised) on 16 vCPUs, summing to 60 min.", "VASP, vdW-DF3-opt2 single point, 6 runs (28 atoms, spin-polarised): from 3.1 min (64 k-points, light settings) to 6.2 min (128 k-points) on 32 vCPUs, summing to 25 min.", "The learned potential PET-OMat, finite-difference Hessian to precondition DFT's relaxation, 4 runs: from 8 s to 13 s (both of those: 14 atoms) on 4 vCPUs, summing to 41 s.", "VASP, vdW-DF3-opt2 relaxation, 3 runs (14 atoms, spin-polarised, 3 steps): from 4.9 min (5×5×5 k-mesh) to 22 min (256 k-points) on 16 vCPUs (AMD EPYC), summing to 39 min.", "VASP, vdW-DF3-opt2 relaxation (28 atoms, 60 k-points, spin-polarised, 4 steps): 13 min on 32 vCPUs (Intel Xeon).", "VASP, vdW-DF3-opt2 single point with band energies (28 atoms, 128 k-points, bands at 303 k-points, spin-polarised): 26 min on 32 vCPUs (AMD EPYC).", "Together these used 61 vCPU-hours."]}}